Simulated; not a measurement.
{"formula": "LiUBr6", "space_group": "C2", "property": "altermagnetism and spin splitting", "method": {"name": "r²SCAN+rVV10", "program": "dft", "known_error": "Its classing of a given order agreed with a second analysis for all 137 antiferromagnets in our tests, so it is as sure as the calculated order and structure."}, "notes": ["The values leave out spin–orbit coupling.", "The remaining notes are on the crystal's structure and ground state.", "A partly filled 5f shell has several states in r²SCAN, and a calculation can end in one that is up to 0.1 eV per atom above the lowest, with another gap and another ranking of the magnetic orders.", "The moments on uranium are the spins alone, without the orbital moment, which opposes the spin and is usually as large or larger. The real moments on uranium, and their order, may be quite different, or they may vanish.", "r²SCAN puts the filled 5f levels of uranium too high and the empty ones too low, so the real gap may be much wider than r²SCAN's, as it was by 1.5 to 2 eV in our tests of three dioxides.", "With spin–orbit coupling a gap in r²SCAN+rVV10 is usually too narrow, so it needn't be nearer the real one than the gap without.", "r²SCAN+rVV10 can choose the wrong magnetic order, or give one to a crystal that really has none."], "caution": "The crystal's structure or ground state is in some doubt; see the notes after the results.", "structure": {"cell": {"a": 6.77, "b": 11.609, "c": 6.723, "beta": 110.14}, "sites": [["Li", "2a", 0, 0, 0], ["U", "2b", 0, 0.1581, 0.5], ["Br", "4c", 0.2371, 0.993, 0.7551], ["Br", "4c", 0.2433, 0.319, 0.7506], ["Br", "4c", 0.2477, 0.1538, 0.2618]], "relaxed_in": "r²SCAN+rVV10", "starting_structure": "a calculated one, made by putting other elements into a structure from the Materials Project or the Crystallography Open Database and relaxing it with the learned potential PET-OMat"}, "values": {"is_altermagnet": false, "largest_spin_moment_within_a_sphere_μB": 1.2}, "ground_state": {"method": "r²SCAN+rVV10", "program": "dft", "energy_above_hull_meV_per_atom": 16, "magnetic_order": "antiferromagnetic"}, "notes_on_the_results": {"notes": ["In the calculated order, spins are opposed in 1/3 of the U–U pairs at 6.72 Å and in none at 6.77 Å. The real crystal's pattern can be another.", "It isn't an altermagnet, since a translation takes one spin's atoms to the other's, which makes the two spins' bands the same at every k-point. None of the orders that were searched is one.", "The remaining notes are on the crystal's structure and ground state.", "The crystal's relaxation moved far from the starting structure.", "The crystal's strongest bonds, judged by their lengths, formed chains before its relaxation, and now form a three-dimensional network.", "The crystal lies 16 meV per atom above another structure of this formula, one built by analogy with a form of BaUI₆, in space group C2/c."]}}